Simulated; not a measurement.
{"property": "capture of carriers at a defect's level", "host": "α-quartz SiO₂", "formula": "SiO2", "space_group": "P3_221", "defect": "C on a site of O next to C on a site of Si", "symbol": "C_O–C_Si", "level": "(-1/-2)", "method": "Every value is calculated by DFT, and not measured, in our plane-wave PAW DFT code. Each is under its method's name: the screened hybrid HSE06; DD-r²SCAN, which is r²SCAN with a share of 1/ε∞ = 0.417 of unscreened exact exchange; the middle-range hybrid HISS; or plain r²SCAN, whose gap is too narrow. The cell has 144 sites, on r²SCAN's lattice, with one mean-value k-point and smooth cutoffs centred on 510 eV (HSE06 and HISS) and 540 eV (DD-r²SCAN and r²SCAN). Each charge's start came from a search of many sites, shapes and spins in r²SCAN and HSE06, on an earlier build. HSE06 relaxed those starts. To find two states that a downhill path joins, one charge's structure is then given the other charge and relaxed. Each method relaxed both states at those spins, and followed each along the line through the minima, with closed shells kept unpolarised. Lower electronic states were searched for at both minima's structures, and not at the other points. The points take a looser SCF tolerance than the default, which moved a test's energy by under 0.2 meV. Where the carrier leaves its orbital on the defect, the difference of the two curves is extended as a straight line. Levels have Kumagai and Oba's correction (Phys. Rev. B 89, 195205), and count from that method's own band edges. The ions beyond the cell are added, as a second vibration that a point charge displaces, to the relaxation energies, Huang–Rhys factors, light, barriers and cross-sections. Cross-sections follow Alkauskas, Yan and Van de Walle (Phys. Rev. B 90, 075202), on each method's anharmonic curves. All take HSE06's electron–phonon coupling with the bands within 26 meV of the edge, uncorrected for the cell's charge, and a point charge's Sommerfeld factor at HSE06's harmonic mean mass. That analysis is by our own code. There is no spin–orbit coupling, dispersion term, vibrational entropy or narrowing of the gap by vibrations.", "lab_check": {"result": "This kind missed most of the marks that were set before it was compared with measurements. Only its levels passed. The figures are HSE06's, mostly for Si, Ge and GaN, and no gate oxide or silicon nitride was checked.", "levels": "Passed in HSE06 and DD-r²SCAN, and missed in the other two. 55 of 57 were found, and missed by 0.13 eV on average (10% of the gap), and by up to 0.67. DD-r²SCAN's missed by 0.13, HISS's by 0.18 and r²SCAN's by 0.28. Differences within a host missed by 0.14 eV, which is 90% of their mean size, though those over 0.2 eV had the right sign in 93% of pairs. The only three in oxides (Ga₂O₃ and ZnO) were all about 0.4 eV too shallow (34 to 71% of their depth). HSE06's gaps of GaN and AlN are 8% too narrow, and the other hybrids' 5 to 16% too wide. Oxides' gaps may be further off.", "relaxation_energies": "Missed. 20 were too large by 0.17 eV on average (53% of the measured mean), as an offset and not a factor, and the other hybrids' were larger still. In GaN about 0.07 eV of that comes from how the measured ones are defined. Changes within a host were good to 28%, and those over 0.1 eV had the right sign in 96% of pairs. Ten phonon energies were 37% too low, largely as they leave out the ions beyond the cell.", "light": "Missed. All 16 energies were too low, by 0.45 eV on average (17%; DD-r²SCAN's missed by 12% and HISS's by 11%) and by up to 1.3 in ZnO, though changes over 0.2 eV within a host all had the right sign. Ten widths in GaN were within 11% on average, but their order was unreliable.", "cross_sections": "Missed badly. 30 of 44 got a value. The 16 that release under three times their relaxation energy were off by a median factor of 10, and by up to 10⁵. The other 14 were off by a median factor of about 6,000, and by up to 10¹⁰ or more, nearly all too low, as were all 7 at attractive centres.", "barriers": "Missed. The cross-sections' own had a value for only 11, which missed by 0.02 eV on average, or as much as their size. Of the 16 classical barriers on the curves, 8 were under 0.1 eV, and the rest were 0.12 to 2.3 eV. So a high barrier or a small cross-section here doesn't show that the real capture is slow."}, "known_error": "A random sample, of 69 levels of 25 defects, was repeated in HSE06 in a cell about twice as large, at one k-point. In gaps over 2 eV the levels moved by 0.3% of the gap on average, the relaxation energies by 1.5% of their mean and the barriers by 5% of theirs. In narrower gaps those were 1.3%, 7% and 27%, the last mostly in a few cases. Cross-sections typically moved under twofold, but at worst by over 10⁵ (in Ge). By the later, fuller set of those repeats, about one in nine distances between the minima, and one in seven Huang–Rhys factors, moved by 10% or more. Searching 26 crossings in all coordinates changed their barriers by about 20% of their mean, and lowered 5 by over 0.1 eV. In a small cell, VASP's HSE06 repeated 172 sums of the two relaxation energies to 0.3% of their mean in the wider gaps, and to 0.5% in the narrower. In one more it ended in another electronic state, and was 55% higher. A barrier that rests on an extended curve is rough. Searching 61 defects again, with three times the random moves, found a lower state at 7 of their 183 stable charges (4%).", "definitions": "Q is the mass-weighted distance along the straight line from the higher charge's minimum (x = 0) to the lower's (x = 1). A charge's relaxation energy is its energy at the other's structure above its own minimum. Its phonon energy is from the cell's curvature along Q about that minimum, and its Huang–Rhys factor counts the phonons in its relaxation. A barrier on the curves is the least classical energy at which the two states meet, with the carrier at its band's edge. Tunnelling or a crossing off the line can make a real activation energy far lower, and a repulsive centre's field adds to it. Marcus's is (released − λ)²/4λ, for the mean relaxation energy λ, where the two are within twofold. A capture is inverted if it releases more than the final charge's relaxation energy. Light's energies are vertical ones, between the level and that band's edge. They're given where they lie in the gap and both charges keep the carrier on the defect, and don't show that it glows. A width is at half height, for a Gaussian. It takes one vibration along the line for all those in the cell, and so is narrower than they would give wherever soft and stiff ones both take part. A cross-section is for direct capture by many phonons alone, into one final structure, and is the coefficient over √(3kT/m), with the density-of-states mass. It leaves out capture through excited or hydrogen-like states, other vibrations, Auger capture and light, so a real one can be far larger. The carrier is taken to be in its band, though many oxides trap holes by themselves. A host's atom between the sites, with an empty site beside it, has sometimes just swung aside by about 1 Å, with its bonds whole. A small v is a vacancy.", "notes_with_values_in_HSE06_unless_they_name_another_method": ["Some of these results are doubtful; see the notes after them."], "band_gap_eV": {"HSE06": 7.82, "DD-r²SCAN": 10.58, "HISS": 8.97, "r²SCAN": 6.61}, "level_above_valence_band_eV": {"HSE06": 6.49, "DD-r²SCAN": 8.48, "HISS": 7.38, "r²SCAN": 5.62}, "distance_between_the_minima_u½Å": {"HSE06": 2.35, "DD-r²SCAN": 2.45, "HISS": 2.4, "r²SCAN": 2.36}, "longest_move_of_an_atom_Å": {"HSE06": 0.21, "DD-r²SCAN": 0.2, "HISS": 0.2, "r²SCAN": 0.2}, "part_of_each_relaxation_energy_from_ions_beyond_the_cell_eV": 0.33, "states": [{"charge": -1, "net_spin_μB": 1, "structure_in_HSE06": "One C lies 0.92 Å from a 2-fold site of O, with 1 C at 1.50 Å, 2 Si at 1.85 to 2.08 Å and 2 O at 2.23 to 2.41 Å. One C lies 0.30 Å from a 4-fold site of Si, with 3 O at 1.39 to 1.42 Å and 1 C at 1.50 Å. Those two atoms are 1.50 Å apart.", "relaxation_energy_eV": {"HSE06": 1.27, "DD-r²SCAN": 1.33, "HISS": 1.31, "r²SCAN": 1.26}, "phonon_energy_meV": {"HSE06": 37, "DD-r²SCAN": 36, "HISS": 37, "r²SCAN": 37}, "Huang_Rhys_factor": {"HSE06": 28.0, "DD-r²SCAN": 30.0, "HISS": 29.0, "r²SCAN": 28.0}}, {"charge": -2, "net_spin_μB": 0, "structure_in_HSE06": "One C lies 0.92 Å from a 2-fold site of O, with 1 C at 1.46 Å, 2 Si at 1.77 to 1.92 Å and 1 O at 2.24 Å. One C lies on a 4-fold site of Si, with 3 O at 1.39 to 1.46 Å and 1 C at 1.46 Å. Those two atoms are 1.46 Å apart.", "relaxation_energy_eV": {"HSE06": 1.25, "DD-r²SCAN": 1.32, "HISS": 1.3, "r²SCAN": 1.24}, "phonon_energy_meV": {"HSE06": 39, "DD-r²SCAN": 39, "HISS": 39, "r²SCAN": 38}, "Huang_Rhys_factor": {"HSE06": 26.0, "DD-r²SCAN": 28.0, "HISS": 28.0, "r²SCAN": 26.0}}], "electron_capture": {"reaction": "C_O–C_Si(-1) + e⁻ → C_O–C_Si(-2)", "centre": "repulsive", "energy_released_eV": {"HSE06": 1.33, "DD-r²SCAN": 2.1, "HISS": 1.6, "r²SCAN": 0.99}, "barrier_on_the_curves_eV": {"HSE06": 0.0, "HISS": 0.02, "r²SCAN": 0.01}, "Marcus's_barrier_eV": {"HSE06": 0.0, "DD-r²SCAN": 0.11, "HISS": 0.02, "r²SCAN": 0.01}, "emitted_light_eV": {"HSE06": 0.08, "DD-r²SCAN": 0.78, "HISS": 0.29}, "absorbed_light_that_frees_the_carrier_eV": {"HSE06": 2.6, "DD-r²SCAN": 3.43, "HISS": 2.91, "r²SCAN": 2.25}, "doubts_on_the_cross_section": "A point charge overstates the repulsion of so heavy or weakly screened a carrier.", "direct_multiphonon_cross_section_at_300_K_cm²": {"HSE06": 6.4e-20, "DD-r²SCAN": 5.4e-21, "HISS": 4.7e-20, "r²SCAN": 4.3e-20}, "its_range_among_the_hybrids_in_decades": 1.1, "in_HSE06": {"coupling_eV_per_u½Å": 0.016, "coupling_taken_at": "C_O–C_Si(-2)", "Sommerfeld_factor_at_300_K": 3.5e-05, "coefficient_at_300_K_cm³_per_s": 1.1e-12, "cross_section_cm²": {"150 K": 3.1e-21, "450 K": 2.5e-19}, "its_activation_energy_near_300_K_eV": 0.1}}, "hole_capture": {"reaction": "C_O–C_Si(-2) + h⁺ → C_O–C_Si(-1)", "centre": "attractive", "energy_released_eV": {"HSE06": 6.49, "DD-r²SCAN": 8.48, "HISS": 7.38, "r²SCAN": 5.62}, "barrier_rests_on_an_extended_curve_in": "r²SCAN", "barrier_on_the_curves_eV": {"HSE06": "over 2.5", "DD-r²SCAN": "over 2.5", "HISS": "over 2.5", "r²SCAN": "over 2.5"}, "Marcus's_barrier_eV": {"HSE06": "over 2.5", "DD-r²SCAN": "over 2.5", "HISS": "over 2.5", "r²SCAN": "over 2.5"}, "emitted_light_eV": {"HSE06": 5.22, "DD-r²SCAN": 7.15, "HISS": 6.06, "r²SCAN": 4.36}, "its_width_at_0_K_eV": {"HSE06": 0.65, "DD-r²SCAN": 0.66, "HISS": 0.66, "r²SCAN": 0.65}, "absorbed_light_that_frees_the_carrier_eV": {"HSE06": 7.74, "DD-r²SCAN": 9.8, "HISS": 8.68}, "doubts_on_the_cross_section": "In HSE06 the capture releases over three times its relaxation energy, where one vibration gives far too little, and other routes usually take over. An attractive centre often captures much faster through its hydrogen-like states.", "direct_multiphonon_cross_section_at_300_K_cm²": {"HSE06": "under 1e-24", "DD-r²SCAN": "under 1e-24", "HISS": "under 1e-24", "r²SCAN": "under 1e-24"}, "in_HSE06": {"coupling_eV_per_u½Å": 0.014, "coupling_taken_at": "C_O–C_Si(-1)", "Sommerfeld_factor_at_300_K": 130.0}}, "agreement_between_methods": {"the_level_lies": {"in the gap's upper half": "HSE06, DD-r²SCAN, HISS and r²SCAN"}, "the_lower_barrier_on_the_curves_is": {"the electron's": "HSE06, DD-r²SCAN, HISS and r²SCAN"}, "the_electron's_capture_is": {"inverted": "HSE06, DD-r²SCAN and HISS", "not inverted": "r²SCAN"}, "the_hole's_capture_is": {"inverted": "HSE06, DD-r²SCAN, HISS and r²SCAN"}, "range_of_λ_among_the_hybrids_as_percent_of_its_mean": 5}, "atoms_in_HSE06": {"orbital_that_takes_the_carrier": "By Löwdin's projections at x = 0.5 and one k-point, which can make like atoms differ, it has 74% on C1 (mostly p) and 6% on Si1 (mostly p), and 0% on the half of the atoms that is furthest from the defect.", "bonds_and_near_distances_that_change_most_Å_from_-1_to_-2": ["Si2–C1 2.076 → 1.923", "O6–Si2 1.752 → 1.865", "Si1–C1 1.849 → 1.770", "O2–C2 1.409 → 1.463", "Si1–O5 1.660 → 1.701", "O3–C2 1.416 → 1.458"], "columns": "atom | place at x = 0, in Å from the defect's middle | move to x = 1, in Å | moments at x = 0 and 1, in μB | Bader charges likewise", "nearest_atoms": ["C1 | 0.73 -0.13 0.08 | 0.01 0.02 -0.03 | 0.67 0.00 | -1.30 -1.80", "C2 | -0.73 0.13 -0.08 | 0.04 0.02 0.00 | 0.05 0.00 | 1.60 1.40", "O1 | -1.07 -0.81 -1.05 | -0.01 0.09 -0.06 | 0.03 0.00 | -1.35 -1.36", "O2 | -1.06 1.44 -0.51 | -0.09 0.06 0.07 | 0.03 0.00 | -1.44 -1.43", "O3 | -1.44 -0.13 1.12 | -0.01 -0.01 0.01 | 0.02 0.00 | -1.44 -1.44", "Si1 | 1.80 -0.06 1.59 | -0.05 -0.03 -0.08 | 0.08 0.00 | 3.21 3.17", "Si2 | 0.44 -1.59 -1.37 | 0.05 0.12 0.09 | 0.03 0.00 | 3.27 3.23", "O4 | 1.29 -2.67 -0.47 | 0.17 0.03 -0.12 | 0.01 0.00 | -1.68 -1.69", "O5 | 1.87 1.22 2.64 | -0.01 -0.02 -0.04 | 0.00 0.00 | -1.68 -1.68", "O6 | -0.40 -2.80 -2.32 | -0.01 0.01 0.08 | 0.00 0.00 | -1.66 -1.65"]}, "curves_in_HSE06": {"columns": "x | Q in u½Å | the cell's energy in eV above its own minimum, of C_O–C_Si(-1) | of C_O–C_Si(-2). Brackets mark a point that the curve leaves out, as one charge's electrons are changing their state there or before it, and a dash one that wasn't obtained.", "points": ["-1.72 | -4.03 | 2.606 | (5.709)", "-1.26 | -2.96 | 1.402 | 4.181", "-0.82 | -1.93 | 0.598 | 2.853", "-0.39 | -0.92 | 0.137 | 1.727", "0.00 | 0.00 | 0.000 | 0.918", "0.25 | 0.59 | 0.057 | 0.526", "0.50 | 1.17 | 0.228 | 0.239", "0.75 | 1.76 | 0.519 | 0.061", "1.00 | 2.35 | 0.933 | 0.000", "1.38 | 3.24 | 1.813 | 0.149", "1.76 | 4.13 | 3.005 | 0.611", "2.14 | 5.02 | 4.519 | 1.412", "2.53 | 5.93 | 6.410 | 2.613"]}, "host_crystal": {"primitive_cell_Å": ["4.9192 0.0000 0.0000", "-2.4596 4.2602 0.0000", "0.0000 0.0000 5.4160"], "supercell_matrix": [[-2, 1, 0], [-2, -3, 0], [2, 1, 2]], "nearest_image_Å": 13, "means_over_directions_in_r²SCAN": {"optical_permittivity": 2.4, "static_permittivity": 4.5, "mean_longitudinal_optical_phonon_meV": 124}, "masses_of_one_band_and_valley_in_HSE06": {"electron": {"density_of_states": 0.49, "harmonic_mean": 0.49}, "hole": {"density_of_states": 4.2, "harmonic_mean": 3.0}}}, "notes_on_the_results": {"notes_with_values_in_HSE06_unless_they_name_another_method": ["C_O–C_Si(-1) is never the lowest charge if another defect of the same atoms counts at -2 (a negative U), by at least 0.19 eV: 0 and -2 are equal at 5.97 eV from the valence band's edge.", "This C_O–C_Si(-2) lies 0.71 eV above the lowest that was found at that charge, which is no longer the defect as it's named. The level between the two charges' lowest states is at 5.78 eV from the valence band's edge.", "A level that involves a strongly relaxed state can depend on the cell. "]}, "run_times": ["HSE06 relaxation and search for lower electronic states in our DFT code, 4 runs (144 atoms): 17 to 22 s each on one H100.", "HSE06 in our DFT code: both charges' relaxations, the points of both curves, and the searches for lower electronic states (144 atoms): 112 s on one H100.", "HSE06 relaxation of the perfect supercell, and band edges in the primitive cell, in our DFT code (144 atoms): 15 s on one H200.", "HSE06 electron–phonon couplings with the band edges in our DFT code (144 atoms): 127 s on one H100.", "DD-r²SCAN in our DFT code: both charges' relaxations, the points of both curves, and the searches for lower electronic states (144 atoms): 235 s on one H100.", "DD-r²SCAN relaxation of the perfect supercell, and band edges in the primitive cell, in our DFT code (144 atoms): 14 s on one H200.", "HISS in our DFT code: both charges' relaxations, the points of both curves, and the searches for lower electronic states (144 atoms): 162 s on one H100.", "HISS relaxation of the perfect supercell, and band edges in the primitive cell, in our DFT code (144 atoms): 24 s on one H200.", "r²SCAN in our DFT code: both charges' relaxations, the points of both curves, and the searches for lower electronic states (144 atoms): 465 s on 32 vCPUs (Intel Xeon 6975P-C).", "r²SCAN relaxation of the perfect supercell, and band edges in the primitive cell, in our DFT code (144 atoms): 10 s on 32 vCPUs (AMD EPYC)."]}